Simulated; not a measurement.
{"material": "amorphous SiO₂/largely crystalline HfO₂ with an oxide layer of 75% Ti and 25% Yb", "family": "dipole layers between amorphous silica and largely crystalline hafnia", "design": {"dopant": "Ti", "codopant": "Yb", "share": 25}, "added_cations_1e14_per_cm2": {"Ti": 5.44, "Yb": 1.81}, "method": "Learned potentials made this structure. NEP89 quenched the two films, and PET-MAD relaxed them, and then, with every mass set to 25 u, melted the middle of the stack at 5000 K, held it at 3200 K for 4.5 ps, cooled it to 1400 K in 9 ps and then to 100 K, and relaxed it. r²SCAN in VASP at 420 eV (PAW, Γ point, dipole correction) then relaxed it for up to 12 steps, towards 0.12 eV/Å. Atoms tagged 0 stayed where the potentials put them, and those tagged 2 moved as one body. A threshold shift is the vacuum step of a blank, which is the same stack with a layer of HfO₂, less this stack's. The learned potential is poor for open 4f shells, so it melted Lu in place of Yb, and only the DFT relaxation tells the two apart. There Yb is trivalent, with its 4f electrons held in the core, so their levels are left out of the gap. Our DFT code has no PAW file of Eu, Gd or Yb with 4f in the core, so VASP calculated these cells. The undoped ones are our DFT code's.", "check_against_measurements": "This method missed its check: for six elements, differences between mean shifts were 0.32 V off, where 0.25 was allowed and predicting no change gives 0.44. That supports a large change's direction, and not its size. The other quantities are unchecked. Measured with Ti alone, in other stacks: about +0.25 V for 1 nm of its oxide (Maeng et al., Applied Physics Letters 96, 082905, 2010). No measured shift was compared for Yb.", "limits": "There is no silicon channel, gate metal or fixed charge, and the layer was put at the interface by hand. The potentials have no explicit long-range electrostatics. PET-MAD's energies favour large dipoles more than r²SCAN's do, so it probably exaggerates differences between layers. The slab's free faces can set its gap. The melt's height is fixed by an assumed volume for each oxide, which the added thickness mostly repeats.", "note": "This is one small glass. Its step scatters from glass to glass by 0.6 to 1.2 V, depending on the layer, so only the mean of many is a prediction. A state's shares are of its weight inside VASP's PAW spheres, and another division would give other shares.", "zero_of_the_shifts": "The blank only adds HfO₂ to HfO₂, which should shift nothing, yet its vacuum step lies 0.26 ± 0.05 V from that of the stack with no layer, for an unknown cause. So the zero of these shifts is unsure by about that much, and those from the blank were mostly more negative than the measured ones. This layer's mean shift is negative from the blank and positive from the stack with no layer, so the calculation doesn't show which way it moves a threshold.", "threshold_shift_of_all_cells_V": {"mean": -0.087, "standard_error": 0.07, "cells": 126, "mean_from_the_stack_with_no_layer": 0.182}, "r2SCAN": {"vacuum_step_hafnia_less_silica_eV": -2.052, "slab_gap_eV": 3.211, "highest_filled_state_shares": {"Si": 0.0, "O": 0.94, "Hf": 0.0, "Yb": 0.04, "Ti": 0.02}, "lowest_empty_state_shares": {"Si": 0.0, "O": 0.1, "Hf": 0.06, "Yb": 0.0, "Ti": 0.84}, "threshold_shift_V": 0.451, "largest_force_left_eV_per_angstrom": 0.079, "dopants": {"Ti": {"effective_coordination_number": 4.54, "oxygen_bond_angstrom": 1.883, "share_of_its_oxygens_on_Si": 0.21, "share_of_its_oxygens_on_Hf": 0.71}, "Yb": {"effective_coordination_number": 4.36, "oxygen_bond_angstrom": 2.162, "share_of_its_oxygens_on_Si": 0.5, "share_of_its_oxygens_on_Hf": 0.4}}, "Si_O_Si_bridges": 43, "oxygens_on_one_Si": 10, "O_O_bonds": 0}, "structure_from_the_learned_potentials": {"cell_angstrom": [10.5, 10.5, 29.0], "elements": "Si Si Si Si O Si O O O O O O O O Si O Si O O O O Si Si O Si O Si Si O Si O Si O O Si O O Si Si O Si O O O Si O Si O O O O O O O O Si O O O Si O O O O O O Si O O O Si O O O O Hf Hf Hf O O Hf O Hf O Hf O O Hf O O Hf Hf O O Hf Hf O O Hf Hf O O O O Hf O O Hf O Hf O O Hf O O O O O O O Hf O O O O Hf Hf O O O O O Hf Hf O O O O O O O O Hf Hf O Yb O Ti Ti Yb O O Ti Ti O O Ti O Ti O O O O O O O O", "tags": "10110101010010101001100110010000001010010001110011011111001011010101111012222222211112211112212111111122111221212121221211121121221112221212222211111111111111111111111", "positions_angstrom": [[5.21, 10.25, 11.854], [0.029, 0.477, 6.283], [5.237, 2.813, 12.219], [1.562, 1.605, 10.152], [0.359, 4.674, 5.644], [9.206, 2.582, 11.051], [9.82, 3.483, 7.666], [8.161, 1.474, 11.645], [0.684, 6.24, 7.853], [6.448, 3.412, 13.12], [0.181, 1.954, 5.631], [3.672, 9.9, 7.935], [10.428, 6.936, 10.526], [10.15, 7.222, 5.655], [4.617, 4.061, 9.529], [7.643, 7.976, 5.733], [10.374, 5.922, 9.227], [6.54, 6.491, 7.531], [8.519, 3.264, 5.363], [4.79, 10.303, 10.276], [1.376, 8.386, 12.079], [5.299, 6.483, 8.543], [2.772, 0.63, 7.334], [3.985, 3.586, 12.952], [8.196, 10.363, 11.513], [7.267, 3.893, 7.585], [9.726, 9.904, 8.804], [1.916, 4.465, 10.765], [4.418, 3.445, 8.034], [9.18, 8.419, 6.159], [9.658, 9.838, 5.484], [4.358, 3.107, 6.464], [4.987, 6.878, 5.452], [2.139, 1.494, 8.562], [6.709, 6.064, 16.103], [1.559, 10.446, 6.491], [6.75, 9.742, 11.861], [0.732, 6.16, 6.223], [6.57, 6.749, 5.942], [5.242, 7.986, 9.136], [3.713, 6.039, 6.115], [9.44, 8.628, 7.778], [3.912, 6.239, 7.719], [5.177, 3.012, 10.609], [4.181, 9.179, 9.3], [1.692, 5.586, 11.943], [8.556, 4.02, 8.54], [9.779, 0.637, 7.728], [5.112, 1.233, 12.476], [10.339, 6.753, 13.39], [2.232, 6.563, 5.722], [10.445, 1.747, 10.315], [5.648, 5.314, 9.573], [9.16, 9.901, 12.738], [8.311, 3.187, 9.85], [0.658, 6.854, 12.0], [7.074, 5.351, 5.292], [8.817, 5.601, 8.863], [9.498, 3.668, 12.179], [9.993, 3.36, 6.054], [0.616, 4.59, 9.805], [2.049, 0.315, 11.057], [3.708, 4.437, 5.767], [0.589, 9.482, 9.54], [3.584, 1.677, 6.375], [2.108, 2.87, 11.006], [7.146, 3.866, 5.96], [3.264, 4.824, 9.985], [2.901, 8.48, 10.013], [8.615, 9.991, 9.978], [1.688, 9.271, 10.697], [5.812, 2.971, 5.73], [3.291, 7.406, 17.814], [0.746, 6.603, 23.655], [7.749, 6.602, 23.648], [4.249, 10.484, 22.177], [5.998, 2.648, 23.278], [7.748, 10.486, 22.179], [5.998, 4.119, 21.885], [9.5, 6.647, 21.692], [9.497, 2.648, 23.284], [9.182, 7.93, 17.679], [2.414, 6.484, 19.517], [9.266, 2.745, 17.966], [0.436, 9.233, 17.622], [5.999, 6.646, 21.692], [9.499, 4.119, 21.894], [2.422, 1.167, 19.557], [7.823, 7.852, 19.843], [4.299, 5.789, 20.002], [0.493, 3.98, 17.821], [7.749, 5.234, 22.175], [7.744, 3.796, 23.705], [0.702, 5.465, 20.071], [0.749, 5.236, 22.18], [6.126, 6.606, 19.526], [4.301, 0.409, 20.071], [5.716, 8.303, 18.466], [3.183, 1.283, 16.506], [9.785, 6.972, 15.287], [2.013, 0.049, 17.786], [6.222, 7.624, 16.077], [2.495, 1.399, 21.695], [2.497, 9.372, 21.894], [9.59, 1.462, 19.564], [0.693, 0.149, 20.098], [2.203, 5.123, 18.026], [0.746, 10.486, 22.181], [6.0, 1.396, 21.695], [2.317, 6.233, 16.28], [2.494, 6.65, 21.697], [0.897, 2.602, 19.342], [4.248, 5.234, 22.176], [2.175, 0.748, 14.684], [4.25, 6.601, 23.651], [7.632, 0.103, 20.027], [9.497, 9.37, 21.889], [4.249, 3.793, 23.703], [9.391, 10.434, 18.217], [5.999, 9.368, 21.888], [6.065, 1.435, 19.512], [7.824, 2.655, 19.962], [7.692, 5.301, 20.02], [0.748, 1.353, 23.656], [6.477, 0.401, 17.775], [7.657, 9.264, 18.406], [2.498, 2.648, 23.281], [1.298, 2.533, 16.489], [7.747, 9.044, 23.705], [0.745, 9.046, 23.706], [9.376, 5.176, 18.188], [10.322, 10.424, 15.798], [9.534, 6.709, 19.467], [2.497, 7.898, 23.282], [4.249, 9.043, 23.705], [0.748, 3.796, 23.708], [7.597, 3.098, 15.938], [7.748, 1.353, 23.654], [0.455, 5.393, 16.075], [4.247, 1.351, 23.65], [2.498, 4.12, 21.892], [9.498, 1.399, 21.698], [5.998, 7.896, 23.278], [9.497, 7.897, 23.278], [4.121, 9.959, 16.09], [8.317, 3.675, 13.95], [8.674, 8.596, 15.065], [4.526, 3.95, 14.656], [0.536, 1.463, 15.196], [2.922, 9.234, 14.21], [8.151, 5.77, 15.355], [9.596, 1.88, 14.27], [4.628, 8.309, 16.751], [7.817, 3.876, 18.543], [6.234, 2.926, 18.115], [3.59, 2.118, 18.232], [8.785, 10.278, 14.528], [5.682, 5.214, 15.209], [6.539, 1.787, 16.311], [3.064, 4.652, 15.328], [4.27, 9.314, 12.746], [6.681, 5.634, 17.71], [0.844, 7.846, 19.109], [1.011, 7.986, 16.031], [7.251, 0.536, 15.142], [4.8, 2.288, 15.616], [3.614, 7.523, 15.309]]}, "structure_after_r2SCAN": {"cell_angstrom": [10.5, 10.5, 29.0], "elements": "Si Si Si Si O Si O O O O O O O O Si O Si O O O O Si Si O Si O Si Si O Si O Si O O Si O O Si Si O Si O O O Si O Si O O O O O O O O Si O O O Si O O O O O O Si O O O Si O O O O Hf Hf Hf O O Hf O Hf O Hf O O Hf O O Hf Hf O O Hf Hf O O Hf Hf O O O O Hf O O Hf O Hf O O Hf O O O O O O O Hf O O O O Hf Hf O O O O O Hf Hf O O O O O O O O Hf Hf O Yb O Ti Ti Yb O O Ti Ti O O Ti O Ti O O O O O O O O", "tags": "10110101010010101001100110010000001010010001110011011111001011010101111012222222211112211112212111111122111221212121221211121121221112221212222211111111111111111111111", "positions_angstrom": [[5.24, 10.124, 11.817], [0.029, 0.477, 6.283], [5.356, 2.666, 12.076], [1.562, 1.565, 10.141], [0.359, 4.674, 5.644], [9.22, 2.491, 11.004], [9.82, 3.483, 7.666], [8.188, 1.376, 11.622], [0.684, 6.24, 7.853], [6.518, 3.244, 13.046], [0.181, 1.954, 5.631], [3.672, 9.9, 7.935], [10.448, 6.935, 10.491], [10.15, 7.222, 5.655], [4.668, 4.024, 9.518], [7.643, 7.976, 5.733], [10.382, 5.907, 9.211], [6.54, 6.491, 7.531], [8.519, 3.264, 5.363], [4.808, 10.258, 10.254], [1.42, 8.333, 12.065], [5.299, 6.483, 8.543], [2.772, 0.63, 7.334], [4.067, 3.472, 12.705], [8.204, 10.263, 11.454], [7.267, 3.893, 7.585], [9.726, 9.904, 8.804], [1.924, 4.418, 10.762], [4.418, 3.445, 8.034], [9.18, 8.419, 6.159], [9.658, 9.838, 5.484], [4.358, 3.107, 6.464], [4.987, 6.878, 5.452], [2.139, 1.494, 8.562], [6.698, 5.801, 15.82], [1.559, 10.446, 6.491], [6.781, 9.617, 11.839], [0.732, 6.16, 6.223], [6.57, 6.749, 5.942], [5.253, 7.98, 9.129], [3.713, 6.039, 6.115], [9.44, 8.628, 7.778], [3.912, 6.239, 7.719], [5.32, 2.907, 10.48], [4.179, 9.155, 9.276], [1.718, 5.565, 11.921], [8.556, 4.02, 8.54], [9.779, 0.637, 7.728], [5.169, 1.112, 12.416], [10.306, 6.694, 13.302], [2.232, 6.563, 5.722], [10.437, 1.649, 10.263], [5.648, 5.315, 9.58], [9.249, 9.726, 12.585], [8.326, 3.154, 9.838], [0.658, 6.813, 11.956], [7.074, 5.351, 5.292], [8.817, 5.601, 8.863], [9.556, 3.559, 12.139], [9.993, 3.36, 6.054], [0.635, 4.582, 9.792], [2.074, 0.276, 11.038], [3.708, 4.437, 5.767], [0.568, 9.466, 9.563], [3.584, 1.677, 6.375], [2.04, 2.825, 11.032], [7.146, 3.866, 5.96], [3.302, 4.719, 10.022], [2.892, 8.444, 9.97], [8.56, 9.95, 9.908], [1.698, 9.24, 10.677], [5.812, 2.971, 5.73], [3.219, 7.034, 17.561], [0.729, 5.999, 23.24], [7.732, 5.999, 23.232], [4.232, 9.88, 21.762], [5.981, 2.045, 22.862], [7.731, 9.882, 21.764], [5.981, 3.515, 21.47], [9.483, 6.044, 21.277], [9.48, 2.044, 22.869], [9.233, 7.4, 17.302], [2.434, 5.97, 19.148], [9.375, 2.232, 17.607], [0.494, 8.826, 17.482], [5.982, 6.043, 21.277], [9.482, 3.516, 21.478], [2.429, 0.629, 19.194], [7.82, 7.318, 19.388], [4.286, 5.237, 19.619], [0.553, 3.531, 17.712], [7.732, 4.63, 21.759], [7.727, 3.192, 23.29], [0.709, 4.837, 19.622], [0.732, 4.632, 21.765], [6.104, 6.094, 19.167], [4.279, -0.2, 19.692], [5.633, 7.848, 18.248], [3.239, 0.94, 16.22], [9.744, 6.749, 15.21], [2.045, -0.374, 17.423], [6.32, 7.397, 15.926], [2.478, 0.796, 21.28], [2.48, 8.768, 21.478], [9.546, 0.925, 19.164], [0.683, -0.485, 19.636], [2.268, 4.667, 17.641], [0.729, 9.882, 21.765], [5.983, 0.792, 21.279], [2.262, 5.871, 15.985], [2.477, 6.046, 21.281], [0.886, 2.046, 19.098], [4.231, 4.631, 21.761], [2.237, 0.464, 14.43], [4.233, 5.997, 23.235], [7.569, -0.487, 19.621], [9.48, 8.767, 21.473], [4.232, 3.19, 23.288], [9.323, 9.899, 17.844], [5.982, 8.764, 21.473], [6.022, 0.88, 19.138], [7.829, 2.064, 19.496], [7.662, 4.758, 19.639], [0.731, 0.75, 23.24], [6.474, -0.049, 17.368], [7.601, 8.717, 17.937], [2.481, 2.044, 22.865], [1.426, 2.182, 16.319], [7.73, 8.441, 23.29], [0.728, 8.442, 23.29], [9.362, 4.658, 17.828], [10.415, 10.133, 15.55], [9.5, 6.178, 19.09], [2.48, 7.295, 22.866], [4.232, 8.439, 23.289], [0.731, 3.192, 23.292], [7.602, 2.922, 15.946], [7.731, 0.75, 23.239], [0.404, 5.125, 15.825], [4.23, 0.748, 23.234], [2.481, 3.517, 21.476], [9.48, 0.795, 21.283], [5.982, 7.293, 22.862], [9.48, 7.294, 22.863], [4.129, 9.615, 15.858], [8.388, 3.475, 13.887], [8.603, 8.405, 14.98], [4.512, 3.707, 14.438], [0.608, 1.2, 14.985], [2.844, 8.908, 14.005], [8.119, 5.505, 15.058], [9.641, 1.683, 14.135], [4.579, 7.953, 16.508], [7.822, 3.355, 18.052], [6.124, 2.451, 17.85], [3.638, 1.654, 18.008], [8.842, 10.052, 14.371], [5.566, 5.073, 14.966], [6.506, 1.495, 16.073], [2.963, 4.31, 15.0], [4.286, 9.155, 12.654], [6.675, 5.234, 17.37], [0.799, 7.292, 18.833], [1.047, 7.7, 15.812], [7.298, 0.431, 14.822], [4.792, 2.006, 15.372], [3.618, 7.176, 15.071]]}, "run_times": ["melt and quench of 2 cells with the learned potential PET-MAD, 64 runs (167 atoms): 2,597 to 5,814 s each on 4 vCPUs (AMD EPYC, Intel Xeon).", "r²SCAN relaxation in VASP, 128 runs (167 atoms): 1,083 to 16,173 s each on 16 vCPUs (AMD EPYC, Intel Xeon).", "HSE06 single point in VASP, 4 runs (167 atoms): 1,856 to 2,210 s each on 16 vCPUs (AMD EPYC, Intel Xeon)."]}